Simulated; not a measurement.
{"formula": "Y3Ga5O12", "space_group": "Ia-3d", "property": "point defect", "of": {"defect": "Y vacancy"}, "method": {"name": "r²SCAN supercell at one k-point, searched from several starting structures in PBEsol, corrected for its size, and set against HSE06's band edges", "program": "VASP 6.6.1, with our DFT code for the band edges and the permittivity, and pydefect 0.10.1 for the correction", "known_error": "This sort of defect wasn't checked systematically, but donors' levels deeper than 0.1 eV were 0.4 eV from measured ones on average, and anion vacancies' 0.6 eV, and localised holes were up to 0.8 eV too deep; formation energies were 0.5 eV off for Schottky and Frenkel pairs, nearly all in halides, and a like calculation of neutral oxygen vacancies was 0.8 eV off."}, "notes": ["The remaining notes are on the crystal's structure and ground state.", "The gap in r²SCAN is typically 20 to 30% too narrow, by our tests."], "caution": "Some of these results are doubtful; see the notes after them.", "structure": {"cell": {"a": 12.282}, "sites": [["Y", "24c", 0.125, 0, 0.25], ["Ga", "16a", 0, 0, 0], ["Ga", "24d", 0.375, 0, 0.25], ["O", "96h", 0.0276, 0.0552, 0.6499]], "relaxed_in": "r²SCAN", "starting_structure": "a measured one from the Crystallography Open Database"}, "values": {"host_band_gap_eV": 5.35, "stable_charges": [-1, -2, -3], "further_charges_may_be_stable": true, "transition_levels": [{"charges": "-1/-2", "above_valence_band_eV": null, "below_conduction_band_eV": null}, {"charges": "-2/-3", "above_valence_band_eV": 2.39, "below_conduction_band_eV": 2.96, "kind": "hole localised at the defect"}], "formation_energy_with_fermi_level_at_valence_band_top_eV": {"-1": null, "-2": 9.42, "-3": 11.8}, "formation_energy_with_fermi_level_in_mid_gap_eV": 3.78, "growth_for_these_energies": {"favours_the_defect": "most", "chemical_potentials_from_elements_at_0_K_eV": {"Y": -8.46}, "in_equilibrium_with": ["O₂ gas at 1000 K and 1 bar", "solid Ga₂O₃ from the Materials Project"]}, "opposite_growth": {"chemical_potentials_from_elements_at_0_K_eV": {"Y": -4.21}, "in_equilibrium_with": ["elemental Ga", "solid Y₂O₃ from the Materials Project"], "adds_to_formation_energy_eV": 4.25}, "unpaired_electrons": {"-2": 1, "-3": 0}, "capture_of_a_carrier": {"charge_before": -2, "captures": "electron", "zero_phonon_line_eV": 2.96, "relaxation_energy_eV": 1.24, "mean_phonon_energy_meV": 51, "huang_rhys_factor": 24.4, "classical_barrier_to_nonradiative_capture_eV": 0.6, "emission_peak_if_radiative_eV": 1.73, "emission_width_at_300_K_eV": 0.68}}, "ground_state": {"method": "r²SCAN", "program": "our DFT code", "energy_above_hull_meV_per_atom": 0, "magnetic_order": "none"}, "notes_on_the_results": {"notes": ["Charges from +3 to −3 were calculated, in a supercell of 80 atoms whose images lie 10.6 Å apart. There, at one mean-value k-point, away from Γ, VASP relaxed 56 defect structures with PBEsol, and then, with r²SCAN, the best at each charge that the defect held. A relaxation stops, often at its first step in the second functional, once it is predicted to gain under 4 meV more in the first or 8 meV in the second, and that gain is counted. One that runs out of steps may have up to 50 meV left. The size correction (after Kumagai and Oba) uses a static permittivity of 12.5.", "Aligned by the mean electrostatic potential, HSE06's valence-band top lies 0.77 eV below r²SCAN's, and its conduction-band bottom 0.32 eV above r²SCAN's, whose gap is 4.25 eV with the supercell's settings. Unless it is said below, a deep level stays put while those edges move, so its depth changes by that edge's shift.", "The level (−1/−2) isn't given: a further hole may well be held like the one before it, but this method can't show how deeply. At the level (−2/−3) the hole is localised on a single O (one with 2 Ga and 1 Y neighbours). Its energy is taken from the orbital that it empties, in the distorted cell with that orbital filled, since r²SCAN would spread it out, and moves with the valence-band top from r²SCAN to HSE06. It isn't known whether the defect can turn positive.", "At a charge of −3, its 8 nearest O (at first 2.34 to 2.44 Å away) move about 0.2 Å outwards. At a charge of −2 the defect has the localised hole. 80% of its orbital is on one O. The O's 2 bonds to Ga, of 1.81 to 1.93 Å, lengthen by between 0.08 and 0.16 Å, and its bond to Y, of 2.29 Å, lengthens by 0.20 Å.", "At a charge of −2 the defect can capture an electron from the conduction-band bottom, which frees 2.96 eV. The atoms then move, by 2.5 amu^½ Å in mass-weighted distance, and give 1.24 eV to phonons, so the emission peaks at 1.73 eV. Of that relaxation, 0.38 eV is the correction for the cell's size, mostly for the ions' polarisation beyond it. The motion and its forces are only those within the cell. By the forces that set off that motion, the phonons' mean energy is 51 meV, and so the Huang–Rhys factor is 24. That makes the band 0.59 eV wide at half its height in the cold, and 0.68 eV at 300 K. The two states' parabolas cross 0.60 eV up, which is the classical barrier to capture without light. Any error in HSE06's gap passes into these energies. Stiff modes rule the phonons' mean energy, so the Huang–Rhys factor is a lower bound. In our tests in GaN, this method's emission peaks were 0.15 to 0.9 eV too low.", "At a charge of +1 at least one starting structure didn't settle, or rearranged the whole cell, and is left out. At a charge of −1 or above, the vacancy's holes can bond the anions around it in many ways. So further starting structures brought those anions together, or moved one towards the empty site. The most promising new structures, if any, were also relaxed in r²SCAN, and count where it finds them clearly lower. A still lower one isn't ruled out.", "These further numbers aren't settled. States at a charge of +3, +1, 0 and −1 aren't counted, since this method can't put a further, loosely held hole on the same footing as the trapped first one. If they are counted, then by r²SCAN's own states, at +3, +2, +1, 0, −1, −2 and −3, without the trapped one, (+3/+1) lies 0.38 eV above the valence-band top, (+1/0) lies 0.85 eV above the valence-band top, (0/−1) lies 1.32 eV above the valence-band top and (−1/−2) lies 1.64 eV above the valence-band top.", "With the Fermi level at the valence-band top, Ga on Y's site and a distant vacancy of Ga together cost 7.8 eV less, so there this vacancy may turn into such a pair. By this method a hole also traps itself in the perfect crystal, by 0.60 eV, so no more than the rest of its depth binds it to the defect. Whether a charge more positive than −1 is stable isn't known, since that turns on an energy that this method can't give.", "These numbers aren't settled, and are only for information. With the Fermi level at the valence-band top, the formation energy came out at 8.98 eV or less at a charge of 0 and 9.17 eV or less at −1. A bound isn't a run's energy, but that of the next charge with a weakly bound carrier added.", "O₂ is taken as no richer than at 1000 K and 1 bar, and all else is at 0 K. With the Fermi level less than 1.41 eV below the conduction-band bottom its energy is below zero, so it would form until it had pushed the Fermi level back.", "The size correction reaches 2.2 eV, so the energy at a charge of −3 is less sure. HSE06 often makes so wide a gap too narrow, by a few tenths of an eV or, in the widest, by over 2 eV, so levels may lie further from one edge or both than is given, and one just inside the true gap may be missed. The edges' error also passes into the formation energies of charged states, and of those with a shallow or localised carrier."]}, "run_times": {"this_property": ["Our DFT code, r²SCAN single point (80 atoms, 3×3×3 k-mesh): 10 s on 16 vCPUs (AMD EPYC).", "Our DFT code, HSE06 single point (80 atoms, 2×2×2 k-mesh): 2.6 min on 32 vCPUs (AMD EPYC).", "Our DFT code, r²SCAN single point with band energies (80 atoms, 3×3×3 k-mesh, bands at 4 k-points): 16 s on 16 vCPUs (AMD EPYC).", "Our DFT code, r²SCAN DFPT Γ-point phonons, permittivity and Born charges with their ground state (80 atoms, 3×3×3 k-mesh, further k-points of its own for the field's response): 7.0 min on 16 vCPUs (AMD EPYC).", "pydefect, finite-size charge corrections, 66 runs: 2 to 3 s each on 4 vCPUs, summing to 2.6 min.", "Its runs, timed or not, include those on the perfect crystal, and any on an element, but not those behind its hull of competing phases."]}}